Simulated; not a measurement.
{"formula": "NiAlF5", "space_group": "Immm", "property": "magnetic ground state among collinear orders", "method": {"name": "r²SCAN+U (U = 2.4 eV on Ni)", "program": "dft", "known_error": "On oxides and halides with a U in our tests, it told rightly whether a magnet has a net moment or is an antiferromagnet in 158 of 184, missed measured ordered moments by 0.3 μB on average, and gave an order to 10 of 11 that really have none. Its competing phases and elements may have used any of our builds. Put on one zero, their energies agreed within 0.13 meV per atom in nine of ten, but about one magnetic run in fifty ended in another state."}, "notes": ["The moments are spins alone, and a site's is that within a sphere whose radius is about 0.4 of its atom's shortest bond.", "In our tests on five chlorides and bromides, the gap in r²SCAN with a U was up to 1.5 eV too narrow. We have tested no fluoride, whose gap may be several eV too narrow."], "caution": "Some of these results are doubtful; see the notes after them.", "structure": {"cell": {"a": 3.498, "b": 6.135, "c": 7.398}, "sites": [["Ni", "2a", 0, 0, 0], ["Al", "2c", 0.5, 0.5, 0], ["F", "2d", 0.5, 0, 0.5], ["F", "4h", 0, 0.2984, 0.5], ["F", "4i", 0, 0, 0.259]], "relaxed_in": "r²SCAN+U (U = 2.4 eV on Ni)", "starting_structure": "a calculated one from the Materials Project"}, "values": {"magnetic_order": "antiferromagnetic", "kind_of_order_is_decided_in_this_method": true, "net_moment_μB_per_formula_unit": 0.0, "site_moments_μB": {"Ni": [1.75, -1.75]}, "list_of_orders": [{"order": "the ground state's order (spins opposed in all of the Ni–Ni pairs at 3.50 Å, half at 5.11 Å and all at 6.14 Å)", "energy_meV_per_magnetic_atom": -3.8}, {"order": "spins opposed in all of the Ni–Ni pairs at 3.50 Å, half at 5.11 Å and none at 6.14 Å", "energy_meV_per_magnetic_atom": -3.8}, {"order": "spins opposed in half of the Ni–Ni pairs at 3.50 Å, 3/4 at 5.11 Å and half at 6.14 Å", "energy_meV_per_magnetic_atom": -2.1}, {"order": "spins opposed in half of the Ni–Ni pairs at 3.50 Å, 1/4 at 5.11 Å and half at 6.14 Å", "energy_meV_per_magnetic_atom": -1.9}, {"order": "parallel spins", "energy_meV_per_magnetic_atom": 0}]}, "ground_state": {"method": "r²SCAN+U", "program": "dft", "energy_above_hull_meV_per_atom": 67}, "notes_on_the_results": {"notes": ["By their coarse meshes of k-points, the list's energies can be several meV off.", "Spins are opposed in all of the Ni–Ni pairs at 3.50 Å. The spins form alternating (110) layers, 3.0 Å apart.", "This is the lowest state found from eight collinear starts. The list's distances and energies, per Ni, are from rougher runs with fewer k-points, on the structure relaxed from parallel spins. With the full k-points, and relaxed only where that promised a gain, this state lies 3.8 meV per Ni below parallel spins. Relaxing this order promised next to no gain, so its structure is the one to which the parallel start relaxed. The list leaves out further states, from −0.3 up."]}}